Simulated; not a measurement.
{"formula": "C3H4KN3O4", "space_group": "C2/m", "property": "orbital make-up of the electronic states", "method": {"name": "r²SCAN+rVV10, with Löwdin's projections of the states", "program": "our DFT code", "known_error": "In our tests on 61 crystals, our DFT code and VASP agreed within 0.05 eV on a centre and 1 point on a share nine times in ten, but another choice of orbitals often changes a share by 10 to 60% of itself, and typically moves a centre by 0.1 eV, or by 0.3 for an early metal's d and 0.7 for a metal's p."}, "notes": ["Our DFT code projects the states on free atoms' orbitals, made orthogonal by Löwdin's method, and our own script averages over energy, so counts and shares are approximate.", "A shell's centre is the mean energy of the middle 80% of its filled states, over all its element's atoms, and its marks are the means around their 10% and 90% points. Its count includes its share of the bonds, so a formally empty shell has one too.", "Energies are from the valence-band top, and states are counted down to −12 eV, or −17 for K 3p. A shell may have gaps between its marks, so its centre is a mean and needn't be a level. Weight in a distant band can pull a mark far out, and the centre too.", "The shares of the highest filled and the lowest empty state are means over any states that are degenerate with them. Those within 0.3 eV can differ, since a flatter band nearby can outweigh that state.", "The rest of the states lies in shells that aren't named, such as most elements' outer s, or in no orbital, as between the atoms. Most metals' empty p shells aren't projected on, so their neighbours' counts and shares take in part of that weight.", "The remaining notes are on the crystal's structure and ground state.", "The gap in r²SCAN+rVV10 is typically 20 to 30% too narrow, by our tests."], "caution": "Some of these results are doubtful; see the notes after them.", "values": {"filled_shells": {"K 3p": {"electrons_per_atom": 6.0, "centre_eV": -10.48, "lower_mark_eV": -10.7, "upper_mark_eV": -10.3}, "C 2p": {"electrons_per_atom": 1.8, "centre_eV": -6.25, "lower_mark_eV": -10.2, "upper_mark_eV": -3.7}, "O 2p": {"electrons_per_atom": 4.8, "centre_eV": -2.63, "lower_mark_eV": -6.5, "upper_mark_eV": -0.4}, "N 2p": {"electrons_per_atom": 4.0, "centre_eV": -4.65, "lower_mark_eV": -10.4, "upper_mark_eV": -0.4}, "H 1s": {"electrons_per_atom": 0.4, "centre_eV": -7.04, "lower_mark_eV": -9.5, "upper_mark_eV": -4.3}}, "shares_within_0.3_eV_of_the_valence_band_top_percent": {"O 2p": 65, "N 2p": 32, "C 2p": 1, "the rest": 2}, "shares_within_0.3_eV_of_the_conduction_band_bottom_percent": {"C 2p": 57, "O 2p": 22, "N 2p": 14, "H 1s": 1, "the rest": 6}, "shares_of_the_highest_filled_state_percent": {"N 2p": 52, "O 2p": 45, "C 2p": 1, "the rest": 1}, "shares_of_the_lowest_empty_state_percent": {"C 2p": 58, "O 2p": 21, "N 2p": 14, "H 1s": 1, "the rest": 7}}, "structure": {"cell": {"a": 10.832, "b": 16.388, "c": 6.976, "beta": 102.85}, "sites": [["K", "4i", 0.0776, 0, 0.2456], ["K", "4i", 0.4199, 0, 0.2402], ["C", "4g", 0, 0.3193, 0], ["C", "4h", 0, 0.2993, 0.5], ["C", "8j", 0.1015, 0.1697, 0.5968], ["C", "8j", 0.1009, 0.1893, 0.101], ["O", "4g", 0, 0.3943, 0], ["O", "4h", 0, 0.3739, 0.5], ["O", "4i", 0.1923, 0, 0.942], ["O", "4i", 0.3056, 0, 0.5407], ["O", "8j", 0.1962, 0.1548, 0.202], ["O", "8j", 0.1995, 0.1351, 0.6915], ["N", "4g", 0, 0.1478, 0], ["N", "4h", 0, 0.1279, 0.5], ["N", "8j", 0.1004, 0.2742, 0.0961], ["N", "8j", 0.101, 0.254, 0.5959], ["H", "8j", 0.1799, 0.2863, 0.6711], ["H", "8j", 0.1774, 0.3062, 0.1744], ["H", "8j", 0.1978, 0.0476, 0.861], ["H", "8j", 0.2268, 0.4524, 0.4031]], "relaxed_in": "r²SCAN+rVV10", "starting_structure": "a measured one from the Crystallography Open Database"}, "ground_state": {"method": "r²SCAN+rVV10", "program": "our DFT code", "energy_above_hull_meV_per_atom": 1, "magnetic_order": "none"}, "notes_on_the_results": {"notes": ["What a shell has below the lowest energy that is counted, as in the 2s bands of N, O and F, is left out, so its count can be short. That limit may run through a band here, so the marks and centres of C 2p and N 2p may depend on it.", "The highest energy at which K 3p holds most of the states is −10.23 eV, and the next band begins 1.20 eV above that."]}, "run_times": {"this_property": ["Our DFT code, r²SCAN+rVV10 single point with density of states (60 atoms, 36 k-points, 392-point k-mesh for the density of states): 2.2 min on 16 vCPUs (AMD EPYC)."]}}